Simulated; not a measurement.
{"property": "capture of carriers at a defect's level", "host": "α-quartz SiO₂", "formula": "SiO2", "space_group": "P3_221", "defect": "S on a site of O next to a vacancy of Si", "symbol": "S_O–v_Si", "level": "(-2/-3)", "method": "Every value is calculated by DFT, and not measured, in our plane-wave PAW DFT code. Each is under its method's name: the screened hybrid HSE06; DD-r²SCAN, which is r²SCAN with a share of 1/ε∞ = 0.417 of unscreened exact exchange; the middle-range hybrid HISS; or plain r²SCAN, whose gap is too narrow. The cell has 144 sites, on r²SCAN's lattice, with one mean-value k-point and smooth cutoffs centred on 510 eV (HSE06 and HISS) and 540 eV (DD-r²SCAN and r²SCAN). Each charge's start came from a search of many sites, shapes and spins in r²SCAN and HSE06, on an earlier build. HSE06 relaxed those starts. To find two states that a downhill path joins, one charge's structure is then given the other charge and relaxed. Each method relaxed both states at those spins, and followed each along the line through the minima, with closed shells kept unpolarised. Lower electronic states were searched for at both minima's structures, and not at the other points. The points take a looser SCF tolerance than the default, which moved a test's energy by under 0.2 meV. Where the carrier leaves its orbital on the defect, the difference of the two curves is extended as a straight line. Levels have Kumagai and Oba's correction (Phys. Rev. B 89, 195205), and count from that method's own band edges. The ions beyond the cell are added, as a second vibration that a point charge displaces, to the relaxation energies, Huang–Rhys factors, light, barriers and cross-sections. Cross-sections follow Alkauskas, Yan and Van de Walle (Phys. Rev. B 90, 075202), on each method's anharmonic curves. All take HSE06's electron–phonon coupling with the bands within 26 meV of the edge, uncorrected for the cell's charge, and a point charge's Sommerfeld factor at HSE06's harmonic mean mass. That analysis is by our own code. There is no spin–orbit coupling, dispersion term, vibrational entropy or narrowing of the gap by vibrations.", "lab_check": {"result": "This kind missed most of the marks that were set before it was compared with measurements. Only its levels passed. The figures are HSE06's, mostly for Si, Ge and GaN, and no gate oxide or silicon nitride was checked.", "levels": "Passed in HSE06 and DD-r²SCAN, and missed in the other two. 55 of 57 were found, and missed by 0.13 eV on average (10% of the gap), and by up to 0.67. DD-r²SCAN's missed by 0.13, HISS's by 0.18 and r²SCAN's by 0.28. Differences within a host missed by 0.14 eV, which is 90% of their mean size, though those over 0.2 eV had the right sign in 93% of pairs. The only three in oxides (Ga₂O₃ and ZnO) were all about 0.4 eV too shallow (34 to 71% of their depth). HSE06's gaps of GaN and AlN are 8% too narrow, and the other hybrids' 5 to 16% too wide. Oxides' gaps may be further off.", "relaxation_energies": "Missed. 20 were too large by 0.17 eV on average (53% of the measured mean), as an offset and not a factor, and the other hybrids' were larger still. In GaN about 0.07 eV of that comes from how the measured ones are defined. Changes within a host were good to 28%, and those over 0.1 eV had the right sign in 96% of pairs. Ten phonon energies were 37% too low, largely as they leave out the ions beyond the cell.", "light": "Missed. All 16 energies were too low, by 0.45 eV on average (17%; DD-r²SCAN's missed by 12% and HISS's by 11%) and by up to 1.3 in ZnO, though changes over 0.2 eV within a host all had the right sign. Ten widths in GaN were within 11% on average, but their order was unreliable.", "cross_sections": "Missed badly. 30 of 44 got a value. The 16 that release under three times their relaxation energy were off by a median factor of 10, and by up to 10⁵. The other 14 were off by a median factor of about 6,000, and by up to 10¹⁰ or more, nearly all too low, as were all 7 at attractive centres.", "barriers": "Missed. The cross-sections' own had a value for only 11, which missed by 0.02 eV on average, or as much as their size. Of the 16 classical barriers on the curves, 8 were under 0.1 eV, and the rest were 0.12 to 2.3 eV. So a high barrier or a small cross-section here doesn't show that the real capture is slow."}, "known_error": "A random sample, of 69 levels of 25 defects, was repeated in HSE06 in a cell about twice as large, at one k-point. In gaps over 2 eV the levels moved by 0.3% of the gap on average, the relaxation energies by 1.5% of their mean and the barriers by 5% of theirs. In narrower gaps those were 1.3%, 7% and 27%, the last mostly in a few cases. Cross-sections typically moved under twofold, but at worst by over 10⁵ (in Ge). By the later, fuller set of those repeats, about one in nine distances between the minima, and one in seven Huang–Rhys factors, moved by 10% or more. Searching 26 crossings in all coordinates changed their barriers by about 20% of their mean, and lowered 5 by over 0.1 eV. In a small cell, VASP's HSE06 repeated 172 sums of the two relaxation energies to 0.3% of their mean in the wider gaps, and to 0.5% in the narrower. In one more it ended in another electronic state, and was 55% higher. A barrier that rests on an extended curve is rough. Searching 61 defects again, with three times the random moves, found a lower state at 7 of their 183 stable charges (4%).", "definitions": "Q is the mass-weighted distance along the straight line from the higher charge's minimum (x = 0) to the lower's (x = 1). A charge's relaxation energy is its energy at the other's structure above its own minimum. Its phonon energy is from the cell's curvature along Q about that minimum, and its Huang–Rhys factor counts the phonons in its relaxation. A barrier on the curves is the least classical energy at which the two states meet, with the carrier at its band's edge. Tunnelling or a crossing off the line can make a real activation energy far lower, and a repulsive centre's field adds to it. Marcus's is (released − λ)²/4λ, for the mean relaxation energy λ, where the two are within twofold. A capture is inverted if it releases more than the final charge's relaxation energy. Light's energies are vertical ones, between the level and that band's edge. They're given where they lie in the gap and both charges keep the carrier on the defect, and don't show that it glows. A width is at half height, for a Gaussian. It takes one vibration along the line for all those in the cell, and so is narrower than they would give wherever soft and stiff ones both take part. A cross-section is for direct capture by many phonons alone, into one final structure, and is the coefficient over √(3kT/m), with the density-of-states mass. It leaves out capture through excited or hydrogen-like states, other vibrations, Auger capture and light, so a real one can be far larger. The carrier is taken to be in its band, though many oxides trap holes by themselves. A host's atom between the sites, with an empty site beside it, has sometimes just swung aside by about 1 Å, with its bonds whole. A small v is a vacancy.", "notes_with_values_in_HSE06_unless_they_name_another_method": ["Some of these results are doubtful; see the notes after them."], "band_gap_eV": {"HSE06": 7.82, "DD-r²SCAN": 10.58, "HISS": 8.97, "r²SCAN": 6.61}, "level_above_valence_band_eV": {"HSE06": 7.86, "DD-r²SCAN": 9.58, "HISS": 8.68, "r²SCAN": 6.66}, "distance_between_the_minima_u½Å": {"HSE06": 7.47, "DD-r²SCAN": 10.02, "HISS": 9.45, "r²SCAN": 7.78}, "longest_move_of_an_atom_Å": {"HSE06": 0.73, "DD-r²SCAN": 1.05, "HISS": 1.05, "r²SCAN": 0.79}, "part_of_each_relaxation_energy_from_ions_beyond_the_cell_eV": 0.33, "states": [{"charge": -2, "net_spin_μB": 0, "structure_in_HSE06": "One O lies between the sites, with 2 Si at 1.60 to 1.78 Å. One S lies 0.87 Å from a 2-fold site of O, with 1 O at 1.69 Å and 1 Si at 2.13 Å. A 2-fold site of O is empty, 1.05 Å from the O and 3.19 Å from the S. A 4-fold site of Si is empty, 1.80 Å from the O and 1.81 Å from the S. The two empty sites are 1.61 Å apart. Those two atoms are 2.83 Å apart.", "relaxation_energy_eV": {"HSE06": 3.09, "DD-r²SCAN": 3.9, "HISS": 3.81, "r²SCAN": 2.65}, "phonon_energy_meV": {"HSE06": 43, "DD-r²SCAN": 55, "HISS": 56, "r²SCAN": 42}, "Huang_Rhys_factor": {"HSE06": 67.0, "DD-r²SCAN": 68.0, "HISS": 65.0, "r²SCAN": 58.0}}, {"charge": -3, "net_spin_μB": 1, "structure_in_HSE06": "One Si lies between the sites, with 3 O at 1.62 to 1.67 Å and 1 S at 2.04 Å. One S lies 0.74 Å from a 2-fold site of O, with 1 Si at 2.04 Å and 1 O at 2.60 Å. A 4-fold site of Si is empty, 1.15 Å from the Si and 2.12 Å from the S. A 4-fold site of Si is empty, 2.23 Å from the Si and 1.79 Å from the S. The two empty sites are 3.06 Å apart. Those two atoms are 2.04 Å apart.", "relaxation_is_a_rough_one_from_an_extended_curve_in": "HSE06, DD-r²SCAN, HISS and r²SCAN", "relaxation_energy_eV": {"HSE06": 2.68, "DD-r²SCAN": 3.18, "HISS": 3.08, "r²SCAN": 2.66}, "phonon_energy_meV": {"HSE06": 16, "DD-r²SCAN": 16, "HISS": 16, "r²SCAN": 16}, "Huang_Rhys_factor": {"HSE06": 150.0, "DD-r²SCAN": 180.0, "HISS": 180.0, "r²SCAN": 150.0}}], "electron_capture": {"reaction": "S_O–v_Si(-2) + e⁻ → S_O–v_Si(-3)", "centre": "repulsive", "energy_released_eV": {"HSE06": -0.03, "DD-r²SCAN": 1.0, "HISS": 0.29, "r²SCAN": -0.05}, "Marcus's_barrier_eV": {"HSE06": 0.74, "DD-r²SCAN": 0.46, "HISS": 0.72, "r²SCAN": 0.69}, "absorbed_light_that_frees_the_carrier_eV": {"HSE06": 3.06, "DD-r²SCAN": 4.89, "HISS": 4.1, "r²SCAN": 2.6}, "doubts_on_the_cross_section": "A point charge overstates the repulsion of so heavy or weakly screened a carrier.", "direct_multiphonon_cross_section_at_300_K_cm²": {"HSE06": "under 1e-24", "r²SCAN": "under 1e-24"}, "in_HSE06": {"coupling_eV_per_u½Å": 0.005, "coupling_taken_at": "S_O–v_Si(-3)", "Sommerfeld_factor_at_300_K": 1.3e-08}}, "hole_capture": {"reaction": "S_O–v_Si(-3) + h⁺ → S_O–v_Si(-2)", "centre": "attractive", "energy_released_eV": {"HSE06": 7.86, "DD-r²SCAN": 9.58, "HISS": 8.68, "r²SCAN": 6.66}, "barrier_on_the_curves_eV": {"HSE06": "not found, as the level stops moving", "DD-r²SCAN": "not found, as the level stops moving", "HISS": "not found, as the level stops moving", "r²SCAN": "not found, as the level stops moving"}, "Marcus's_barrier_eV": {"HSE06": 2.13, "DD-r²SCAN": "over 2.5", "HISS": 2.0, "r²SCAN": 1.51}, "emitted_light_eV": {"HSE06": 4.76, "DD-r²SCAN": 5.69, "HISS": 4.88, "r²SCAN": 4.01}, "its_width_at_0_K_eV": {"HSE06": 0.56, "r²SCAN": 0.52}, "no_cross_section": "The curves give none."}, "agreement_between_methods": {"the_level_lies": {"outside the gap": "HSE06 and r²SCAN", "in the gap's upper half": "DD-r²SCAN and HISS"}, "the_electron's_capture_is": {"not inverted": "HSE06, DD-r²SCAN, HISS and r²SCAN"}, "the_hole's_capture_is": {"inverted": "HSE06, DD-r²SCAN, HISS and r²SCAN"}, "range_of_λ_among_the_hybrids_as_percent_of_its_mean": 20}, "atoms_in_HSE06": {"orbital_that_takes_the_carrier": "By Löwdin's projections at x = 0.43 and one k-point, which can make like atoms differ, it has 59% on S1 (mostly p), 24% on O2 (mostly p) and 5% on O5 (mostly p), and 1% on the half of the atoms that is furthest from the defect.", "bonds_and_near_distances_that_change_most_Å_from_-2_to_-3": ["O2–S1 1.689 → 2.602", "O5–Si2 1.901 → 2.649", "O1–O2 2.845 → 3.116", "O3–O2 2.976 → 3.176", "O1–S1 2.827 → 2.946", "O1–Si2 1.777 → 1.671", "Si2–S1 2.129 → 2.041", "Si3–O2 1.618 → 1.542", "Si3–O6 1.604 → 1.663"], "shortest_distances_between_a_vacancy's_neighbours_Å": ["O–S 1.69 → 2.60 (2.62 in the perfect crystal)", "O–S 2.83 → 2.95 (2.65 in the perfect crystal)", "O–O 2.84 → 3.12 (2.62 in the perfect crystal)", "O–O 2.98 → 3.18 (2.65 in the perfect crystal)", "O–S 3.18 → 3.08 (2.64 in the perfect crystal)", "O–O 3.09 → 3.17 (2.62 in the perfect crystal)"], "columns": "atom | place at x = 0, in Å from the defect's middle | move to x = 1, in Å | moments at x = 0 and 1, in μB | Bader charges likewise", "nearest_atoms": ["O1 | -0.75 0.85 -0.16 | 0.08 0.19 -0.11 | 0.00 0.01 | -1.65 -1.67", "S1 | 0.19 -1.42 1.24 | -0.23 -0.10 -0.19 | 0.00 0.67 | -0.13 -0.80", "Si1 | -0.95 1.43 -1.64 | -0.02 0.12 -0.12 | 0.00 0.00 | 3.33 3.34", "O2 | 1.55 -0.54 0.77 | 0.56 0.35 -0.33 | 0.00 0.16 | -1.42 -1.51", "Si2 | -1.54 -0.20 1.03 | 0.15 0.19 -0.23 | 0.00 0.04 | 3.24 3.21", "O3 | 0.55 -1.34 -1.92 | -0.11 -0.05 -0.07 | 0.00 0.01 | -1.60 -1.60", "O4 | 0.29 2.01 -2.57 | -0.04 0.08 -0.12 | 0.00 0.00 | -1.67 -1.67", "O5 | -2.22 -1.64 2.08 | -0.37 -0.35 0.02 | 0.00 0.06 | -1.63 -1.59", "Si3 | 2.83 -0.71 1.74 | 0.16 0.07 -0.13 | 0.00 0.01 | 3.34 3.30", "O6 | 4.19 -0.82 0.90 | 0.39 -0.05 0.26 | 0.00 0.00 | -1.68 -1.68", "O7 | -4.03 -3.58 2.51 | -0.29 -0.30 0.34 | 0.00 0.00 | -1.68 -1.68"]}, "curves_in_HSE06": {"columns": "x | Q in u½Å | the cell's energy in eV above its own minimum, of S_O–v_Si(-2) | of S_O–v_Si(-3). Brackets mark a point that the curve leaves out, as one charge's electrons are changing their state there or before it, and a dash one that wasn't obtained.", "points": ["-0.36 | -2.66 | 2.661 | (4.475)", "-0.28 | -2.11 | 1.451 | (3.274)", "-0.20 | -1.50 | 0.635 | (2.468)", "-0.13 | -1.00 | 0.250 | (2.090)", "0.00 | 0.00 | 0.000 | (1.849)", "0.14 | 1.07 | 0.180 | 1.615", "0.29 | 2.13 | 0.578 | 1.033", "0.43 | 3.20 | 1.055 | 0.603", "0.57 | 4.27 | 1.536 | 0.316", "0.71 | 5.34 | 1.985 | 0.134", "0.86 | 6.40 | 2.391 | 0.033", "1.00 | 7.47 | 2.761 | 0.000", "1.29 | 9.66 | 3.508 | 0.154", "1.57 | 11.70 | 4.377 | 0.652", "1.79 | 13.41 | 5.393 | 1.448", "2.01 | 15.04 | 6.736 | 2.644"]}, "host_crystal": {"primitive_cell_Å": ["4.9192 0.0000 0.0000", "-2.4596 4.2602 0.0000", "0.0000 0.0000 5.4160"], "supercell_matrix": [[-2, 1, 0], [-2, -3, 0], [2, 1, 2]], "nearest_image_Å": 13, "means_over_directions_in_r²SCAN": {"optical_permittivity": 2.4, "static_permittivity": 4.5, "mean_longitudinal_optical_phonon_meV": 124}, "masses_of_one_band_and_valley_in_HSE06": {"electron": {"density_of_states": 0.49, "harmonic_mean": 0.49}, "hole": {"density_of_states": 4.2, "harmonic_mean": 3.0}}}, "notes_on_the_results": {"notes_with_values_in_HSE06_unless_they_name_another_method": ["At the other charge's structure S_O–v_Si(-2) has a lower electronic state than the one whose values are given: by 0.14 eV in HSE06 (net spin 0 μB), 0.51 eV in DD-r²SCAN (net spin 2 μB), 0.34 eV in HISS (net spin 2 μB) and 0.15 eV in r²SCAN (net spin 0 μB).", "This S_O–v_Si(-3) lies 0.53 eV above the lowest that was found at that charge, and so is metastable. The level between the two charges' lowest states is at 7.33 eV from the valence band's edge.", "S_O–v_Si(-3) is never the lowest charge (a negative U), by at least 0.41 eV: -2 and -4 are equal at 6.91 eV from the valence band's edge.", "In HSE06, DD-r²SCAN, HISS and r²SCAN the charge correction of S_O–v_Si(-3) is large or fits poorly, so the level is less sure.", "In HSE06 and r²SCAN the level lies outside the gap, so one of the two charges would give up its carrier to a band.", "In HSE06, DD-r²SCAN, HISS and r²SCAN the level stops moving along the line before it reaches the valence band. An excited state, which an extended curve may follow, or other motions could still take it there, so this doesn't show that holes are captured slowly.", "In HSE06, DD-r²SCAN, HISS and r²SCAN an atom moves by over 0.6 Å, so one straight vibration describes the change only roughly.", "In DD-r²SCAN and HISS an atom ended over 0.25 Å from its start, so the values are for another structure than HSE06's.", "A level that involves a strongly relaxed state can depend on the cell. "]}, "run_times": ["HSE06 relaxation and search for lower electronic states in our DFT code, 4 runs (143 atoms): 21 to 33 s each on one H100.", "HSE06 in our DFT code: both charges' relaxations, the points of both curves, and the searches for lower electronic states (143 atoms): 145 s on one H100.", "HSE06 relaxation of the perfect supercell, and band edges in the primitive cell, in our DFT code (144 atoms): 15 s on one H200.", "HSE06 electron–phonon couplings with the band edges in our DFT code (143 atoms): 78 s on one H100.", "DD-r²SCAN in our DFT code: both charges' relaxations, the points of both curves, and the searches for lower electronic states (143 atoms): 338 s on one H100.", "DD-r²SCAN relaxation of the perfect supercell, and band edges in the primitive cell, in our DFT code (144 atoms): 14 s on one H200.", "HISS in our DFT code: both charges' relaxations, the points of both curves, and the searches for lower electronic states (143 atoms): 245 s on one H100.", "HISS relaxation of the perfect supercell, and band edges in the primitive cell, in our DFT code (144 atoms): 24 s on one H200.", "r²SCAN in our DFT code: both charges' relaxations, the points of both curves, and the searches for lower electronic states (143 atoms): 921 s on 32 vCPUs (Intel Xeon 6975P-C).", "r²SCAN relaxation of the perfect supercell, and band edges in the primitive cell, in our DFT code (144 atoms): 10 s on 32 vCPUs (AMD EPYC)."]}